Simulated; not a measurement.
{"step": "SiH2Cl2* → SiH2Cl* + Cl*", "face": "TiSi(210)", "about": "Part of a network of reactions for the thermal atomic layer deposition of TiSi on itself. The slab was cut from the crystal at rev-vdW-DF2's lattice (a = 6.520, b = 3.632, c = 4.994 Å), and is 8.2 Å thick, with its lowest 56% of atoms held and Si outermost. In rev-vdW-DF2 it had the lowest surface energy of 38 endings of 9 low-index faces that aren't polar, each in its smallest cell, at chemical potentials midway between those of the film's equilibria with its two neighbouring solids. In rev-vdW-DF2's tests of this slab with Cl, CO and an adatom, a finer k-mesh than the energies' moved an energy of adsorption by up to 0.005 eV (0.3%), a wider cell (where the site was the same) by 0.006 eV (0.4%), and more held layers by 0.03 eV (1.6%), where the percentages are of those energies' mean size.", "method": "Plane-wave PAW DFT in our DFT code. rev-vdW-DF2 made the structures and vibrations, from starts that learned potentials proposed, and r²SCAN+rVV10, optB88-vdW and RPBE are single points on those structures. optB88-vdW is close kin to rev-vdW-DF2, so their agreement shows little, and RPBE has no dispersion, so it binds large fragments too weakly. A star marks what is adsorbed. Each fragment is alone in its cell on a clean face, where a film that grows is crowded and rough. Energies are electronic, with no zero-point energy unless they say so. The slab is Ti32Si32, with its lowest 36 atoms held, in a cell of 0.97 nm² by 25 Å, with a dipole correction. Its k-mesh is 2×2 shifted for structures and 3×3 shifted for energies, which are extrapolated from a Gaussian smearing of 0.2 eV. Each energy had a search for lower electronic states. rev-vdW-DF2's also tested for a magnet, and the other methods have spin only where it found one. Wavenumbers are with the slab held still, so by the reduced mass the stretch of a bond to one of its atoms is too low, by up to about half where that atom is much the lighter. Reactants and products are each at their lowest found, and apart, from runs that aren't among those timed here. For a metal complex that any cycle doses, a whole silane, H2, O2, O3 and N2O, that is only among the forms in which it lands from the gas. Free molecules and solids were relaxed in rev-vdW-DF2 too, in cells and meshes of their own, and each method has one cutoff for them and the slab. Atoms count as bonded within 1.22 times the sum of their covalent radii plus 0.1 Å, and hollows of different stacking aren't told apart.", "search": "The learned potential PET-MAD began 18 scans and 40 guesses with the bonds half made, and refined the lowest, which it also tried at 24 other places. Another learned potential climbed from 32 copies of the lowest tops. DFT tried 4 of the lowest paths, and a lower one may exist. Moves between sites and conformers are taken to be faster than the step. One calculator jumped between all these structures, which is the likely cause of any warning on its trajectory's energy.", "known_errors": ["Against 15 barriers of small molecules on Ru, Rh, Ir and NiAl, derived from measurements (three are those of functionals that match molecular beams, one of them RPBE), the mean absolute error was 0.41 eV (46% of the mean size) in rev-vdW-DF2, 0.50 (55%) in r²SCAN+rVV10, 0.35 (39%) in optB88-vdW and 0.16 (18%) in RPBE. On average rev-vdW-DF2 put the 7 from the gas 0.56 eV (77%) too low, the 5 splittings on the surface 0.29 eV (31%) too low and the 3 recombinations 0.28 eV (22%) too high. In rev-vdW-DF2, 29 differences between them of over 0.2 eV (0.87 on average) were 58% off, and 86% had the right sign. So rev-vdW-DF2 missed our pass mark (0.2 eV and 25%, with differences under 50% off and 85% right in sign). RPBE met it. Trends between faces are barely tested. No measured case had a halogen, a precursor or a large ligand, or was on Mo or a silicide.", "A random 162 steps were searched again on PET-MAD alone, about three times as hard and from another seed. In rev-vdW-DF2 its top was over 0.1 eV lower (about 14% of a typical barrier) in 24, and that much higher in 11. Only 10 of the lower ones were converged saddles that lead to the products, and those were at most 0.5 eV lower.", "As a test of the program alone, VASP made r²SCAN+rVV10 single points on the same structures for 1099 steps of smaller fragments without spin. Its barriers differed from our DFT code's by a mean 0.004 eV (0.6% of their mean size), and by at most 0.03."], "outcome": "The top is a saddle that was converged on DFT's forces, with a negative curvature along its mode. DFT relaxations from its two sides gave the structures before and after it. Those could stop at 0.05 eV/Å, so either may be a shelf and no true minimum.", "top_above_the_reactants_eV": {"rev-vdW-DF2": 0.14, "r²SCAN+rVV10": 0.11, "optB88-vdW": 0.16, "RPBE": 0.04, "range": "0.12 eV, 107% of their mean size (0.05 eV without RPBE)"}, "top_above_the_free_molecule_eV": {"rev-vdW-DF2": -1.38, "r²SCAN+rVV10": -1.36, "optB88-vdW": -1.29, "RPBE": -0.34, "range": "1.04 eV, 95% of their mean size (0.09 eV without RPBE)", "signs": "agree"}, "reaction_energy_eV": {"rev-vdW-DF2": -0.32, "r²SCAN+rVV10": -0.29, "optB88-vdW": -0.39, "RPBE": -0.41, "range": "0.12 eV, 34% of their mean size (0.10 eV without RPBE)", "signs": "agree"}, "rates": {"about": "By transition-state theory, at kT/h over the highest in free energy of the top and the two sides, with no tunnelling, diffusion or count of equivalent paths. Where two fragments meet, a constant is per site, and is to be multiplied by both coverages. The adsorbate's atoms vibrate harmonically on a rigid slab, with imaginary modes and those under 50 cm⁻¹ raised to that, which understates the entropy of what is loosely bound.", "°C": [200, 300, 400], "forward": {"rev-vdW-DF2_zero_point_change_to_the_top_eV": -0.01, "rev-vdW-DF2_prefactor_over_the_top_at_300_°C_per_s": "3.9e+12", "log10_rate_constant_per_s": {"rev-vdW-DF2": [11.3, 11.5, 11.7], "r²SCAN+rVV10": [11.5, 11.7, 11.8], "optB88-vdW": [11.1, 11.4, 11.5], "RPBE": [12.3, 12.4, 12.4], "range": [1.2, 1.0, 0.9], "range_without_RPBE": [0.4, 0.3, 0.3]}}, "backward": {"rev-vdW-DF2_zero_point_change_to_the_top_eV": 0.0, "rev-vdW-DF2_prefactor_over_the_top_at_300_°C_per_s": "1.6e+12", "log10_rate_constant_per_s": {"rev-vdW-DF2": [7.4, 8.2, 8.8], "r²SCAN+rVV10": [7.9, 8.7, 9.2], "optB88-vdW": [6.4, 7.4, 8.1], "RPBE": [7.5, 8.3, 8.9], "range": [1.5, 1.3, 1.1], "range_without_RPBE": [1.5, 1.3, 1.1]}}, "from_the_gas": {"about": "Of an ideal gas that is trapped at every collision, and then either leaves or takes this step, on 15 sites a nm².", "collisions_per_site_and_s_at_10_Pa": [8000.0, 7300.0, 6700.0], "log10_chance_per_collision": {"rev-vdW-DF2": [0.0, 0.0, 0.0], "r²SCAN+rVV10": [0.0, 0.0, 0.0], "optB88-vdW": [0.0, 0.0, 0.0], "RPBE": [-1.1, -1.6, -2.0], "range": [1.1, 1.6, 2.0], "range_without_RPBE": [0.0, 0.0, 0.0]}}}, "in_rev-vdW-DF2": {"apart": {"SiH2Cl2*": "Cl to 1 Ti (×2); Si to 2 Ti; H to 1 Ti", "Cl*": "Cl to 1 Ti", "SiH2Cl*": "Si to 2 Si and 2 Ti; H to 1 Ti; Cl to 1 Ti"}, "along_the_path": {"before": {"eV_against_the_top_on_the_structures_mesh": -0.1, "parting_Si2–Cl5_Å": 2.25, "bonded": "Si to 2 Si and 2 Ti; H to 1 Ti (×2); Cl to 1 Ti"}, "top": {"eV_against_the_top_on_the_structures_mesh": 0.0, "parting_Si2–Cl5_Å": 2.73, "bonded": "Si to 1 Si and 2 Ti; H to 1 Ti (×2); Cl to 1 Ti"}, "after": {"eV_against_the_top_on_the_structures_mesh": -0.22, "parting_Si2–Cl5_Å": 3.88, "bonded": "Si to 1 Si and 2 Ti; H to 1 Ti (×2); Cl to 1 Ti"}}, "at_the_top": {"bonds_to_the_slab_Å": {"Si2–Ti(s)": [2.5, 2.62], "Si2–Si(s)": [2.54], "H3–Ti(s)": [1.96], "H4–Ti(s)": [1.85], "Cl5–Ti(s)": [2.41]}, "own_bonds_Å": {"Cl1–Si2": 2.06, "Si2–H3": 1.61, "Si2–H4": 1.62}, "bader_charge_e": -0.89, "bader_charges_e": {"Cl1": -0.72, "Si2": 1.65, "H3": -0.61, "H4": -0.58, "Cl5": -0.63}, "work_function_eV": {"clean": 4.59, "with_it": 5.06}, "d_band_centre_of_the_bonded_atoms_when_clean_eV": 1.03, "largest_move_of_a_slab_atom_Å": 0.28, "wavenumbers_cm-1": "134i 66 76 95 135 190 242 265 517 535 543 1129 1353 1408 1494", "structure_Å": "Cl1 0.00 0.00 3.33; Si2 -0.72 -0.10 1.40; H3 -1.51 -1.50 1.51; H4 -0.45 1.45 1.00; Cl5 -2.99 1.29 2.03; Ti(s) -0.40 1.03 -0.80; Ti(s) -1.04 -2.06 -0.32; Si(s) 1.22 -0.89 -0.03; Ti(s) -3.30 2.28 -0.14"}}, "doubts": ["Some of these results are doubtful; see the notes after them."], "notes_on_the_results": {"doubts": ["On PET-MAD the molecule broke as it landed in 22 of 112 tries, so it probably also has a faster way to split than this one."]}, "run_times": ["a search for a fragment's poses with the learned potential PET-MAD (69 atoms): 473 s on 16 vCPUs (AMD EPYC).", "a search for a step's saddles with the learned potential PET-MAD (69 atoms): 311 s on 16 vCPUs (AMD EPYC).", "rev-vdW-DF2 search for a saddle and its ends in our DFT code, with the learned potential PET-MAD choosing the steps, 2 runs (69 atoms): 341 to 669 s each on 16 vCPUs (AMD EPYC, Intel Xeon).", "rev-vdW-DF2 relaxation of a slab in our DFT code (64 atoms): 52 s on 16 vCPUs (Intel Xeon).", "rev-vdW-DF2 single point on a slab in our DFT code, with a search for lower electronic states, 3 runs (64 to 69 atoms): 60 to 313 s each on 16 vCPUs (AMD EPYC, Intel Xeon).", "r²SCAN+rVV10 single point on a slab in our DFT code, with a search for lower electronic states, 2 runs (64 to 69 atoms): 164 to 346 s each on 16 vCPUs (Intel Xeon).", "optB88-vdW single point on a slab in our DFT code, with a search for lower electronic states, 2 runs (64 to 69 atoms): 72 to 81 s each on 16 vCPUs (Intel Xeon).", "RPBE single point on a slab in our DFT code, with a search for lower electronic states, 2 runs (64 to 69 atoms): 32 to 52 s each on 16 vCPUs (Intel Xeon).", "searches for saddles and their ends with a learned potential, and not DFT (69 atoms): 13 s on one shared H100.", "rev-vdW-DF2 force constants of an adsorbate by finite differences in our DFT code (69 atoms): 293 s on 16 vCPUs (AMD EPYC)."]}